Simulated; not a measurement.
{"title": "SF₆ breaking its S–F bond, on bare WC(0001), ending in W", "sort": "an etchant's dissociation", "process": "chemical etching, by neutral molecules or atoms in a vacuum, with no ions, light or solvent", "equation": "the surface + SF₆(g) → 3 F (each on 1 W) + SF₃ (near the surface, with no covalent bond to it), where the SF₃ is held as a cation, with a Bader charge of +0.7", "notation": "A star marks an atom that is bound to the rest of the solid, a dot a dangling bond, and (g) one molecule or atom in the gas.", "surface": "bare WC(0001), ending in W.", "molecules": ["SF₆, sulfur hexafluoride"], "series": [{"series": "A molecule breaks one of its bonds on a bare surface (the surface: bare WC(0001), ending in W)", "what_changes": "the etchant", "here": "SF₆"}, {"series": "A molecule breaks one of its bonds on a bare surface (the etchant: SF₆)", "what_changes": "the surface and its site", "here": "bare WC(0001), ending in W"}], "method": {"slab": "The slab was cut from the bulk crystal, with 7 atomic layers, and W outermost on both sides. The lowest 3 are held at the bulk's places. For this record DFT relaxed all but the 36 held atoms of the slab's 84 (W₄₈C₃₆), in a periodic cell of 10.07 by 10.07 Å at 120° (0.88 nm²) that is 27.5 Å high.", "dft": "Plane-wave PAW DFT, with a cutoff of 570 eV (around which the plane waves fade out), a 3×3 mesh of k-points centred on Γ, Gaussian smearing of 0.2 eV and a dipole correction. Each gas is one molecule in a box, at the same cutoff. Structures were converged on r²SCAN+rVV10's own forces, to 0.03 eV/Å unless a doubt says otherwise, by our optimiser, in which a learned potential only chooses the next point. Each energy is then a single point with a search for lower electronic states, magnetic ones included. The values in rev-vdW-DF2 and RPBE are such single points on r²SCAN+rVV10's structures, and not those methods' own minima or saddles. RPBE has no dispersion term, so can put a state that dispersion binds, as it does a large adsorbed molecule, far too high.", "search": "Paths were searched with the potential PET-MAD (PET-MAD-S 1.6, learned from r²SCAN without spin), with D3(BJ) added. From 2 choices of reacting atoms it relaxed 80 poses with the bonds half made, tried to climb from 6 of them to saddles, and drove the bonds from 10 other starts, and found 8 paths, repeats included. The choices were of these sorts: with only F drawn to W; with F drawn to W and S to W. One of the lowest paths was then tried in DFT. Each saddle has a negative curvature in DFT, and was followed down on both sides. A lower path, or another reaction altogether, may exist. Any barrier between the gas and the path's start wasn't searched for in DFT. Beside those counts, a second search from 27 new starts, with another learned potential, offered DFT no further path. The lowest product was sought from poses of the whole gas, and then by 883 relaxations in another learned potential, with the fragments set down at random sites or as in like cases' products. DFT relaxed 8 of the forms that those searches gave. The times that are listed leave out those searches' runs on the potentials.", "zero_point_terms": "They are harmonic, from the vibrations of 14 atoms at and around the reacting bonds, with all the others held.", "warnings": "The optimiser's points go through the program's interface for dynamics, which can warn of a trajectory's energy whenever the search jumps to an unrelated structure. A real change of electronic state at a given structure shows against its single point, and is then listed as a doubt."}, "known_errors": ["This sort of step hasn't been checked against measurements. Where 17 saddles from the same search were set against experiments, mostly for small molecules on silicon and metals, r²SCAN+rVV10's energy from the gas was off by 0.38 eV on average (70% of their mean size), and too low in 16. In a related check of 14 measured bonds of H, O, Cl and I atoms to metals, r²SCAN+rVV10 overbound by a mean 12% (28% in the four with a halogen), where RPBE erred by 5%.", "In a random 44 steps with a whole barrier, a harder search from another seed moved that by a mean 0.04 eV (3%), and lowered no highest saddle by over 0.05 eV, but in two it found only a barrier 0.3 or 0.5 eV (5 or 48%) higher. Of eight with a partial or stray path, it lowered one by 1.05 eV (75% of those barriers' mean). Of 11 with no barrier, it gave a saddle in one. ", "Energies are electronic ones, extrapolated to no smearing, with no zero-point, thermal or entropy terms and no spin–orbit coupling. They hold for this slab and coverage, and the slab's size wasn't varied for this case."], "doubts": ["Some of these results are doubtful; see the notes after them."], "reacting_bonds": {"mechanism_searched": "One S–F bond parts. The halves were drawn towards open atoms of the surface, but are free to end anywhere, or to part further.", "site_and_mechanism": "with F drawn to W and S to W", "bonds_to_break": ["F86–S85"], "pairs_that_the_search_drew_together": ["W73–F86", "W74–S85"]}, "outcome": "One saddle was found on the path. The lowest product found with the same fragments as the path's end is F (on 2 W) + 2 F (each on 3 W) + SF₃ (on 1 W). DFT also met a lower product, in which more of the gas's bonds have parted, for a reaction energy of -15.56 eV in r²SCAN+rVV10. A separate search gave no usable product with just one of the gas's bonds parted.", "values": [{"quantity": "barrier", "definition": "The energy of the saddle less that of the path's start.", "eV": {"r²SCAN+rVV10": 0.19, "rev-vdW-DF2": -0.01, "RPBE": 0.37}, "agreement": "The slab's 2 methods with dispersion lie on both sides of zero, and span 0.20 eV, or 105% of r²SCAN+rVV10's value.", "zero_point_term_to_add_eV": {"r²SCAN+rVV10": -0.1}}, {"quantity": "saddle's energy from the gas", "definition": "The energy of the saddle less that of the reactants apart. It's negative where the saddle lies below the gas's level.", "eV": {"r²SCAN+rVV10": -0.1, "rev-vdW-DF2": -0.21, "RPBE": 0.54}, "agreement": "The slab's 2 methods with dispersion agree on the sign, and span 0.11 eV. RPBE, without dispersion, has the opposite sign to r²SCAN+rVV10.", "zero_point_term_to_add_eV": {"r²SCAN+rVV10": -0.09}}, {"quantity": "reverse barrier", "definition": "The energy of the saddle less that of the path's end.", "eV": {"r²SCAN+rVV10": 3.49, "rev-vdW-DF2": 3.96, "RPBE": 3.74}, "agreement": "The slab's 2 methods with dispersion span 0.47 eV, or 13% of r²SCAN+rVV10's value.", "zero_point_term_to_add_eV": {"r²SCAN+rVV10": 0.06}}, {"quantity": "largest rise", "definition": "Each method's own largest rise from one state to a later one, between the reactants and the products, among the states that it calculated. In r²SCAN+rVV10 it's from the path's start to the saddle.", "eV": {"r²SCAN+rVV10": 0.19, "rev-vdW-DF2": 0.0, "RPBE": 0.54}, "agreement": "The slab's 2 methods with dispersion span 0.19 eV, or 100% of r²SCAN+rVV10's value.", "zero_point_term_to_add_eV": {"r²SCAN+rVV10": -0.1}}, {"quantity": "adsorption energy", "definition": "The energy of the path's start less that of the reactants apart. It's negative where the gas binds, before it reacts. Only places near the reacting sites were searched.", "eV": {"r²SCAN+rVV10": -0.29, "rev-vdW-DF2": -0.2, "RPBE": 0.17}, "agreement": "The slab's 2 methods with dispersion agree on the sign, and span 0.09 eV, or 31% of r²SCAN+rVV10's value. RPBE, without dispersion, has the opposite sign to r²SCAN+rVV10.", "zero_point_term_to_add_eV": {"r²SCAN+rVV10": 0.0}}, {"quantity": "reaction energy", "definition": "The energy of the path's end less that of the reactants apart. It's negative where the step releases energy. The product is the minimum in which this path ends, and may not be the lowest.", "eV": {"r²SCAN+rVV10": -3.59, "rev-vdW-DF2": -4.17, "RPBE": -3.2}, "agreement": "The slab's 2 methods with dispersion agree on the sign, and span 0.58 eV, or 16% of r²SCAN+rVV10's value. RPBE, without dispersion, has the same sign as r²SCAN+rVV10.", "zero_point_term_to_add_eV": {"r²SCAN+rVV10": -0.16}}, {"quantity": "reaction energy to the lowest product found", "definition": "The energy of splitting into the same fragments, to the lowest product of a separate search over sites and conformers, which a learned potential proposed and DFT relaxed. No path to that product was calculated. This case's series take this value. In it S85 is bonded to F91, F90, F88 and W83; F86 is bonded to W84, W73 and W82; F87 is bonded to W77, W80 and W79; F89 is bonded to W82 and W79.", "eV": {"r²SCAN+rVV10": -6.36, "rev-vdW-DF2": -6.2, "RPBE": -4.81}, "agreement": "The slab's 2 methods with dispersion agree on the sign, and span 0.16 eV, or 3% of r²SCAN+rVV10's value. RPBE, without dispersion, has the same sign as r²SCAN+rVV10."}], "rate_constants": {"about": "log₁₀ of rates in s⁻¹ over one saddle at one site, by harmonic transition-state theory. Each takes its method's energies, and r²SCAN+rVV10's quantum vibrations of the atoms that the zero-point terms cover, with those under 50 cm⁻¹ raised to that. The spread is that of the methods with dispersion. It isn't the whole error, since tunnelling, other paths, anharmonic motion and the other atoms' entropy are left out. None is given where a barrier is too low for the theory, or from a molecule that the method binds by under 3kT. They haven't been checked against measurements, and aren't rates of growth or etching.", "tables": [{"of": "From the gas over the saddle. It's for a free site and an ideal gas at 1 Torr, and holds while adsorbed molecules mostly desorb again. None is given where they would mostly fill the site.", "rates": [{"celsius": 25, "log10_per_second": {"r²SCAN+rVV10": 4.6, "rev-vdW-DF2": null, "RPBE": -6.2}}, {"celsius": 250, "log10_per_second": {"r²SCAN+rVV10": 3.9, "rev-vdW-DF2": null, "RPBE": -2.2}}, {"celsius": 600, "log10_per_second": {"r²SCAN+rVV10": 3.8, "rev-vdW-DF2": 4.5, "RPBE": 0.2}, "spread_in_decades": 0.7}]}, {"of": "From the path's start over the saddle. The molecule can desorb instead, so this doesn't rank gases by how readily they react.", "rates": [{"celsius": 25, "log10_per_second": {"r²SCAN+rVV10": 10.5, "rev-vdW-DF2": null, "RPBE": null}}, {"celsius": 250, "log10_per_second": {"r²SCAN+rVV10": 11.5, "rev-vdW-DF2": null, "RPBE": null}}, {"celsius": 600, "log10_per_second": {"r²SCAN+rVV10": 12.1, "rev-vdW-DF2": null, "RPBE": null}}]}, {"of": "Backwards from the path's end over the saddle.", "rates": [{"celsius": 25, "log10_per_second": {"r²SCAN+rVV10": -48.4, "rev-vdW-DF2": -56.4, "RPBE": -52.7}, "spread_in_decades": 8.0}, {"celsius": 250, "log10_per_second": {"r²SCAN+rVV10": -22.9, "rev-vdW-DF2": -27.4, "RPBE": -25.3}, "spread_in_decades": 4.5}, {"celsius": 600, "log10_per_second": {"r²SCAN+rVV10": -9.3, "rev-vdW-DF2": -12.0, "RPBE": -10.8}, "spread_in_decades": 2.7}]}]}, "notes": ["In the potential, 8 of the 8 paths that were found reached the product with no saddle."], "states": {"about": "All of these are r²SCAN+rVV10's, unless a key names another method. An atom's number is its place in the cell, and a bonded neighbour is any atom within about 1.3 times the sum of the covalent radii, which at a saddle can be a mere contact. Energies count from the surface before the step, with any arriving gas far away. An imaginary wavenumber is from DFT's curvature along a direction that the optimiser's model gave, so its size is a lower limit. Where a molecule has no bound empty level, its LUMO is a state of its box. A d band's centre is taken from 10 eV below the Fermi level to 5 eV above. The dipole is the whole cell's, and is positive where its positive end is on top.", "in_order": [{"state": "the surface before the step", "is": "a minimum", "bonded_neighbours_Å": {"W73": "C71 2.16, C61 2.16, C70 2.16", "W74": "C63 2.16, C71 2.16, C62 2.16"}, "bader_charges_e": {"W73": 0.72, "W74": 0.72}, "work_function_eV": 5.17, "d_band_centres_from_the_fermi_level_eV": {"W73": -0.37, "W74": -0.37}, "dipole_e_Å": -0.01}, {"state": "the arriving gas", "is": "a molecule of SF₆", "lengths_Å": {"F86–S85": 1.57}, "bonded_neighbours_Å": {"S85": "F87 1.57, F91 1.57, F89 1.57, F90 1.57, F86 1.57, F88 1.57", "F86": "S85 1.57"}, "bader_charges_e": {"S85": 4.15, "F86": -0.69}, "homo_lumo_gap_eV": {"r²SCAN+rVV10": 8.23}}, {"state": "the path's start", "is": "a minimum", "energy_eV": -0.29, "lengths_Å": {"F86–S85": 1.58, "W73–F86": 4.61, "W74–S85": 4.51}, "bonded_neighbours_Å": {"W73": "C71 2.16, C61 2.16, C70 2.16", "W74": "C62 2.16, C71 2.16, C63 2.16", "S85": "F91 1.57, F87 1.57, F89 1.57, F86 1.58, F90 1.58, F88 1.58", "F86": "S85 1.58"}, "bader_charges_e": {"W73": 0.72, "W74": 0.75, "S85": 4.13, "F86": -0.71, "sum over the atoms from the gas": -0.08}, "work_function_eV": 4.95, "dipole_e_Å": 0.09}, {"state": "the saddle", "is": "a saddle", "energy_eV": -0.1, "lengths_Å": {"F86–S85": 1.68, "W73–F86": 4.04, "W74–S85": 3.86}, "imaginary_wavenumber_per_cm": 316, "bonded_neighbours_Å": {"W73": "C70 2.15, C71 2.16, C61 2.16", "W74": "C62 2.16, C71 2.16, C63 2.16, F86 2.51", "S85": "F91 1.57, F87 1.58, F89 1.58, F88 1.66, F90 1.67, F86 1.68", "F86": "S85 1.68, W74 2.51"}, "bader_charges_e": {"W73": 0.72, "W74": 0.84, "S85": 3.62, "F86": -0.65, "sum over the atoms from the gas": -0.35}, "work_function_eV": 4.74, "dipole_e_Å": 0.2}, {"state": "the path's end", "is": "a minimum", "energy_eV": -3.59, "lengths_Å": {"F86–S85": 2.27, "W73–F86": 3.48, "W74–S85": 3.71}, "bonded_neighbours_Å": {"W73": "C70 2.14, C71 2.17, C61 2.17", "W74": "F86 2.00, C71 2.19, C62 2.19, C63 2.22", "S85": "F91 1.56, F87 1.56, F89 1.56", "F86": "W74 2.00"}, "bader_charges_e": {"W73": 0.74, "W74": 1.12, "S85": 2.72, "F86": -0.71, "sum over the atoms from the gas": -1.44}, "work_function_eV": 4.77, "dipole_e_Å": 0.19, "other_bonds_since_the_reactants": "W74–F86, W75–F88 and W78–F90 formed, and S85–F88 and S85–F90 parted"}]}, "structures": {"about": "Positions in Å of the reacting groups and the atoms that hold them, with the vacuum along +z. The minima and saddles are r²SCAN+rVV10's. The slab is periodic in its plane, so two bonded atoms may be printed a cell apart.", "the path's start": "C61 -0.84 4.36 13.10; C62 -0.84 7.27 13.10; C63 -3.36 8.72 13.10; C70 -3.36 2.91 13.10; C71 -3.36 5.81 13.10; W73 -2.52 4.36 14.46; W74 -2.52 7.27 14.46; W75 -5.03 8.72 14.46; W78 -2.52 10.17 14.46; S85 -3.37 8.74 18.64; F86 -2.75 7.60 17.74; F87 -4.05 7.65 19.54; F88 -4.65 8.76 17.71; F89 -2.10 8.71 19.56; F90 -2.69 9.83 17.72; F91 -4.00 9.87 19.53", "the saddle": "C61 -0.84 4.36 13.10; C62 -0.85 7.27 13.11; C63 -3.36 8.72 13.10; C70 -3.36 2.91 13.10; C71 -3.35 5.82 13.11; W73 -2.52 4.36 14.46; W74 -2.52 7.27 14.47; W75 -5.03 8.72 14.47; W78 -2.52 10.17 14.47; S85 -3.33 8.68 17.97; F86 -2.66 7.52 16.97; F87 -3.97 7.54 18.84; F88 -4.70 8.70 17.01; F89 -2.02 8.67 18.84; F90 -2.67 9.87 17.01; F91 -3.98 9.79 18.88", "the path's end": "C61 -0.84 4.36 13.09; C62 -0.86 7.27 13.10; C63 -3.36 8.72 13.14; C70 -3.36 2.91 13.09; C71 -3.35 5.84 13.10; W73 -2.53 4.35 14.44; W74 -2.50 7.24 14.56; W75 -5.07 8.72 14.56; W78 -2.50 10.20 14.56; S85 -3.37 8.72 17.84; F86 -2.42 7.11 16.55; F87 -4.04 7.58 18.67; F88 -5.23 8.72 16.56; F89 -2.06 8.72 18.69; F90 -2.42 10.33 16.55; F91 -4.04 9.87 18.67"}, "notes_on_the_results": {"doubts": ["By the path's end, S85–F88 and S85–F90 parted too. The search didn't ask for that, and the energies include it."]}, "run_times": ["search for the step's paths with the learned potential PET-MAD and D3(BJ) (91 atoms): 2,765 s on 16 vCPUs (Intel Xeon).", "starts for a second search with the learned potential PET-MAD and D3(BJ) (91 atoms): 398 s on 8 vCPUs (AMD EPYC).", "searches for saddles and their ends with a learned potential, and not DFT (91 atoms): 248 s on one shared H100.", "r²SCAN+rVV10 relaxation, with the learned potential PET-MAD choosing the steps, 12 runs (84 to 91 atoms): 102 to 2,299 s each on 16 vCPUs (AMD EPYC, AMD EPYC 9755, Intel Xeon, Intel Xeon 6975P-C).", "r²SCAN+rVV10 single point, with a search for lower electronic states, 15 runs (84 to 91 atoms): 506 to 2,058 s each on 16 vCPUs (AMD EPYC, AMD EPYC 9755, Intel Xeon, Intel Xeon 6975P-C, Intel Xeon Platinum 8259CL).", "r²SCAN+rVV10 relaxation of a molecule in the DFT code, with the learned potential PET-MAD choosing the steps (7 atoms): 19 s on 8 vCPUs (AMD EPYC).", "r²SCAN+rVV10 single point of a molecule in the DFT code, with a search for lower electronic states (7 atoms): 17 s on 8 vCPUs (AMD EPYC).", "r²SCAN+rVV10 search for saddles and their ends in the DFT code, with the learned potential PET-MAD choosing the steps (91 atoms): 3,460 s on 16 vCPUs (AMD EPYC).", "rev-vdW-DF2 single point, with a search for lower electronic states, 2 runs (84 to 91 atoms): 323 to 371 s each on 16 vCPUs (Intel Xeon, Intel Xeon 6975P-C).", "RPBE single point, with a search for lower electronic states, 2 runs (84 to 91 atoms): 349 to 410 s each on 16 vCPUs (AMD EPYC 9755, Intel Xeon).", "rev-vdW-DF2 single point of a molecule in the DFT code, with a search for lower electronic states (7 atoms): 13 s on 8 vCPUs (AMD EPYC).", "RPBE single point of a molecule in the DFT code, with a search for lower electronic states (7 atoms): 8 s on 8 vCPUs (AMD EPYC).", "rev-vdW-DF2 single points on 3 structures in the DFT code, with a search for lower electronic states (91 atoms): 1,328 s on 16 vCPUs (AMD EPYC).", "RPBE single points on 3 structures in the DFT code, with a search for lower electronic states (91 atoms): 1,199 s on 16 vCPUs (Intel Xeon).", "r²SCAN+rVV10 force constants by finite differences in the DFT code, 4 runs (84 to 91 atoms): 1,950 to 4,716 s each on 16 vCPUs (AMD EPYC, AMD EPYC 9755, Intel Xeon).", "r²SCAN+rVV10 force constants by finite differences in the DFT code (7 atoms): 94 s on 8 vCPUs (AMD EPYC)."]}